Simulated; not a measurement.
{"formula": "Zr3WFe8", "space_group": "R3m", "property": "orbital make-up of the electronic states", "method": {"name": "r²SCAN, with Löwdin's projections of the states", "program": "our DFT code", "known_error": "In our tests on 61 crystals, our DFT code and VASP agreed within 0.05 eV on a centre and 1 point on a share nine times in ten, but another choice of orbitals often changes a share by 10 to 60% of itself, and typically moves a centre by 0.1 eV, or by 0.3 for an early metal's d and 0.7 for a metal's p."}, "notes": ["Our DFT code projects the states on free atoms' orbitals, made orthogonal by Löwdin's method, and our own script averages over energy, so counts and shares are approximate.", "A shell's centre is the mean energy of the middle 80% of its filled states, over all its element's atoms, and its marks are the means around their 10% and 90% points. Its count includes its share of the bonds, so a formally empty shell has one too.", "Energies are from the Fermi level, and states are counted down to −12 eV, or −17 for Zr 4d and W 5d. A shell may have gaps between its marks, so its centre is a mean and needn't be a level. Weight in a distant band can pull a mark far out, and the centre too.", "Densities of states are of both spins, and are converged to about 5%, except beside narrow peaks and in dips. Those at the Fermi level are averaged over about 0.1 eV, so beside a steep edge they take in its tail.", "The rest of the states lies in shells that aren't named, such as most elements' outer s, or in no orbital, as between the atoms. Most metals' empty p shells aren't projected on, so their neighbours' counts and shares take in part of that weight.", "These states are calculated without spin–orbit coupling, which would split W 5d.", "The remaining notes are on the crystal's structure and ground state.", "r²SCAN puts the magnetic metals Cr, Fe and Co too low in energy beside many of their compounds, so one that has been made can seem unstable, most of all where that element is among its competing phases.", "r²SCAN can give a metal moments that are too large, or that the real one lacks, and can choose the wrong order."], "structure": {"cell": {"a": 4.957, "c": 24.326}, "sites": [["Zr", "3a", 0, 0, 0], ["Zr", "3a", 0, 0, 0.1275], ["Zr", "3a", 0, 0, 0.5065], ["W", "3a", 0, 0, 0.6288], ["Fe", "3a", 0, 0, 0.3147], ["Fe", "3a", 0, 0, 0.8156], ["Fe", "9b", 0.1671, 0.8329, 0.8997], ["Fe", "9b", 0.1675, 0.8325, 0.3975]], "relaxed_in": "r²SCAN", "starting_structure": "a calculated one from the Alexandria database"}, "values": {"filled_shells": {"Zr 4d": {"electrons_per_atom": 3.2, "centre_eV": -2.34, "lower_mark_eV": -4.6, "upper_mark_eV": -0.7}, "W 5d": {"electrons_per_atom": 5.1, "centre_eV": -1.94, "lower_mark_eV": -4.3, "upper_mark_eV": -0.2}, "Fe 3d": {"electrons_per_atom": 6.7, "centre_eV": -2.56, "lower_mark_eV": -4.3, "upper_mark_eV": -1.0}}, "states_at_the_fermi_level_per_eV_per_atom": 0.6, "mean_states_per_eV_per_atom_in_ranges_from_the_fermi_level": {"−1.5 to 0 eV": 1.2, "−0.3 to 0 eV": 0.74, "0 to 0.3 eV": 0.66, "0 to 1.5 eV": 0.96}, "shares_at_the_fermi_level_percent": {"Fe 3d": 49, "Zr 4d": 20, "W 5d": 18, "the rest": 13}, "states_at_the_fermi_level_per_eV_per_atom_of_its_element": {"Zr 4d": 0.48, "W 5d": 1.33, "Fe 3d": 0.44}}, "ground_state": {"method": "r²SCAN", "program": "our DFT code", "energy_above_hull_meV_per_atom": 84, "magnetic_order": "ferrimagnetic"}, "notes_on_the_results": {"notes": ["Within 1.5 eV of the Fermi level the density of states, per eV and atom and averaged over about 0.1 eV, is highest (2.06) at −1.20 eV. It stays above half of that from −2.03 to −0.73 eV, which reaches beyond those 1.5 eV. Within 1.5 eV of the Fermi level it is lowest (0.45) at −0.55 eV."]}, "run_times": {"this_property": ["Our DFT code, r²SCAN single point with density of states (12 atoms, 9×9×9 k-mesh, 16×16×16 k-mesh for the density of states, spin-polarised): 4.0 min on 16 vCPUs (AMD EPYC)."]}}